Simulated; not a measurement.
{"material": "amorphous Al₅₀Si₂₄Zr₂₀Y₆ oxynitride with 31% N", "family": "silicate glasses and oxynitrides", "design": {"base": "Al", "second": "Si", "second_percent": 24, "third": "Y", "third_percent": 6, "fourth": "Zr", "fourth_percent": 20, "nitrogen": 31}, "nominal_atomic_percent": {"Al": 20.09, "N": 18.55, "O": 41.28, "Si": 9.64, "Y": 2.41, "Zr": 8.03}, "method": "One cell of this glass, which learned potentials quenched from the melt and DFT then relaxed. One cell's values scatter about the glass's. Springs kept the hot anions from pairing. So fast a quench leaves more disorder than a real glass has, and the composition may really crystallise or unmix. VASP then calculated the cells in r²SCAN+rVV10 at one k-point, without spin. A cell counts as relaxed if no force is over 0.15 eV/Å. A learned potential proposes how the ions follow a strain or a field, and directions in which it slides are pinned. That can leave one cell's modulus a fifth too high. The moduli are Voigt's averages, an upper bound. Neighbours are counted within 1.32 times the cation's usual distance to its three nearest anions, and their means are over the cations. The mean bond length averages each kind of bond's median. The formation energy is from the elements' crystals and molecules, whose runs had their own cutoff and k-meshes, with no correction. The electrons' responses are plain r²SCAN's. The spectrum is of independent electrons on a finer mesh, with the empty bands raised by HSE06's shift. Tauc's line is fitted where α is 30,000 to 200,000 per cm, and no gap is given where it ends well below the cells' lowest transitions. The index is at 633 nm, from ε∞ in a finite field, with that spectrum's dispersion.", "check_against_measurements": {"summary": "Against measurements on dense films and bulk glasses of oxides and oxynitrides, this method's mean error, and its root-mean-square error in a change, were: density 1% low and 5% (45 cases); Young's modulus 18% low and 21% (29 cases); index 1% high and 3% (34 cases); dielectric constant κ 3% low and 37% (76 cases); Tauc gap 13% low and 23% (31 cases, and 1 with no value). Over amorphous materials of all sorts, they were 1% high and 2% for 50 bond lengths, and 1% high and 13% for 53 coordination numbers. No formation energy or thermal conductivity was compared.", "properties": {"density": {"bar": "met", "least_change_taken_as_resolved": "12%"}, "Young's modulus": {"bar": "missed, with an error in a change of 21% (23% among films), against a bar of 11% and 64% for predicting no change", "least_change_taken_as_resolved": "26%"}, "refractive index": {"bar": "missed, with an error in a change of 4.1% among films, against a bar of 3.5% and 19% for predicting no change", "least_change_taken_as_resolved": "7%"}, "dielectric constant κ": {"bar": "missed, with an error in a change of 37% (45% among films), against a bar of 15% and 90% for predicting no change", "least_change_taken_as_resolved": "57%"}, "Tauc gap": {"bar": "missed, with an error in a change of 23%, against a bar of 9% and 39% for predicting no change", "least_change_taken_as_resolved": "26%"}, "mean bond length": {"bar": "missed, with an error in a change of 2.7% among films, against a bar of 2% and 22% for predicting no change", "least_change_taken_as_resolved": "4%"}, "mean coordination number": {"bar": "missed, with an error in a change of 13% (15% among films), against a bar of 10% and 69% for predicting no change", "least_change_taken_as_resolved": "17%"}}}, "atoms_in_the_cell": {"Al": 20, "N": 18, "O": 40, "Si": 9, "Y": 2, "Zr": 8}, "density_g_per_cm3": 3.639, "youngs_modulus_gpa": 131.086, "mean_coordination": 4.718, "mean_bond_length_angstrom": 1.934, "formation_energy_ev_per_atom": -2.589, "bulk_modulus_gpa": 74.69, "shear_modulus_gpa": 54.28, "failures": [], "structure_from_the_learned_potential": {"cubic_cell_side_angstrom": 10.626, "positions_angstrom": {"Al": [[6.351, 8.123, 2.552], [5.115, 0.867, 10.377], [3.681, 8.966, 2.489], [0.84, 10.591, 2.471], [6.268, 4.521, 6.478], [1.046, 8.031, 1.864], [6.278, 8.543, 10.438], [6.948, 7.255, 5.1], [4.884, 6.87, 7.621], [10.618, 0.554, 5.405], [7.535, 10.459, 4.36], [3.934, 7.588, 10.418], [8.487, 4.35, 4.648], [9.3, 8.626, 6.482], [0.027, 4.438, 9.202], [8.933, 8.451, 3.122], [0.593, 3.664, 6.253], [5.032, 1.193, 3.017], [0.733, 1.373, 8.182], [7.027, 3.417, 1.941]], "N": [[7.569, 9.705, 2.717], [4.513, 5.515, 6.572], [1.708, 6.998, 5.905], [5.465, 7.383, 9.231], [8.211, 10.458, 0.185], [1.188, 0.699, 4.051], [4.933, 3.024, 6.158], [3.605, 2.237, 3.463], [5.53, 7.82, 4.126], [8.227, 8.853, 8.009], [0.617, 4.877, 7.586], [6.456, 1.352, 4.133], [8.96, 5.218, 9.403], [5.059, 8.317, 1.23], [5.716, 0.721, 1.411], [2.203, 9.556, 1.603], [2.41, 4.344, 2.089], [3.828, 5.039, 4.149]], "O": [[0.261, 1.923, 6.593], [0.766, 7.644, 8.275], [2.236, 3.741, 5.653], [0.372, 0.866, 1.044], [8.92, 0.618, 5.077], [7.734, 3.375, 5.998], [2.674, 7.582, 3.206], [0.273, 8.498, 0.22], [0.144, 9.622, 6.332], [6.807, 10.088, 5.952], [8.079, 1.897, 1.66], [0.238, 2.651, 9.324], [5.152, 2.485, 9.632], [1.904, 0.045, 8.169], [3.104, 0.903, 5.854], [7.886, 7.158, 2.492], [5.807, 10.063, 9.556], [10.358, 0.208, 9.203], [10.252, 4.333, 4.894], [8.073, 2.539, 9.27], [3.908, 10.388, 3.606], [7.905, 7.63, 10.415], [7.248, 4.31, 0.407], [6.492, 7.362, 6.836], [6.743, 4.768, 8.222], [8.468, 8.31, 4.879], [5.184, 0.762, 7.39], [10.482, 9.134, 2.81], [2.965, 8.769, 9.481], [5.336, 3.678, 2.258], [2.902, 3.985, 10.061], [9.529, 6.858, 6.826], [8.246, 4.299, 2.894], [7.251, 5.54, 5.236], [0.103, 6.592, 2.391], [0.58, 4.971, 0.173], [2.766, 6.452, 0.353], [2.994, 2.376, 8.038], [4.102, 8.356, 6.881], [3.248, 1.156, 10.361]], "Si": [[7.346, 0.364, 1.567], [2.184, 4.946, 0.571], [2.82, 0.979, 4.228], [3.773, 4.27, 5.669], [3.821, 3.828, 2.88], [0.548, 6.468, 7.085], [3.548, 2.62, 9.578], [7.659, 4.077, 9.454], [3.998, 1.763, 6.886]], "Y": [[9.034, 5.772, 1.154], [1.351, 5.428, 3.79]], "Zr": [[3.777, 7.036, 4.892], [6.717, 1.66, 6.009], [1.757, 10.174, 10.341], [7.854, 6.742, 8.447], [9.404, 1.559, 10.559], [6.008, 9.41, 7.604], [2.037, 8.816, 7.323], [9.314, 9.159, 9.792]]}}, "structure_relaxed_by_dft": {"cubic_cell_side_angstrom": 10.576, "positions_angstrom": {"Al": [[6.332, 8.075, 2.53], [5.128, 0.896, 10.318], [3.687, 8.937, 2.483], [0.829, 0.079, 2.471], [6.228, 4.471, 6.425], [1.038, 8.103, 1.979], [6.304, 8.549, 10.387], [6.892, 7.211, 5.041], [4.86, 6.816, 7.591], [10.571, 0.565, 5.409], [7.57, 10.29, 4.325], [3.965, 7.564, 10.363], [8.429, 4.316, 4.615], [9.249, 8.592, 6.446], [0.024, 4.431, 9.184], [9.03, 8.202, 3.075], [0.579, 3.656, 6.236], [5.031, 1.158, 3.019], [0.754, 1.383, 8.166], [6.978, 3.312, 1.938]], "N": [[7.587, 9.573, 2.663], [4.464, 5.49, 6.531], [1.673, 6.981, 5.874], [5.481, 7.382, 9.168], [8.16, 10.358, 0.144], [1.171, 0.813, 4.053], [4.925, 3.011, 6.09], [3.624, 2.243, 3.437], [5.451, 7.81, 4.089], [8.177, 8.807, 7.976], [0.644, 4.864, 7.575], [6.506, 1.31, 4.056], [8.888, 5.15, 9.329], [5.047, 8.304, 1.211], [5.732, 0.758, 1.403], [2.214, 9.605, 1.64], [2.354, 4.337, 2.094], [3.794, 5.041, 4.115]], "O": [[0.258, 1.927, 6.588], [0.701, 7.632, 8.262], [2.202, 3.734, 5.59], [0.387, 0.916, 1.008], [8.857, 0.594, 5.141], [7.722, 3.349, 5.975], [2.587, 7.559, 3.141], [0.3, 8.456, 0.305], [0.158, 9.577, 6.311], [6.749, 9.981, 5.885], [8.109, 1.836, 1.644], [0.239, 2.648, 9.304], [5.145, 2.526, 9.585], [1.934, 0.068, 8.145], [3.104, 0.895, 5.838], [7.776, 7.025, 2.519], [5.77, 10.035, 9.499], [10.338, 0.188, 9.161], [10.183, 4.333, 4.885], [8.027, 2.466, 9.136], [3.889, 10.345, 3.619], [7.893, 7.555, 10.37], [7.231, 4.182, 0.389], [6.443, 7.305, 6.779], [6.667, 4.724, 8.169], [8.428, 8.262, 4.837], [5.209, 0.772, 7.345], [10.431, 9.231, 2.87], [2.941, 8.708, 9.434], [5.304, 3.726, 2.21], [2.821, 3.953, 10.011], [9.455, 6.809, 6.791], [8.204, 4.216, 2.868], [7.181, 5.493, 5.175], [10.444, 6.772, 2.561], [0.541, 5.027, 0.212], [2.822, 6.399, 0.318], [3.003, 2.387, 7.986], [4.059, 8.299, 6.845], [3.258, 1.165, 10.312]], "Si": [[7.35, 0.309, 1.562], [2.16, 4.944, 0.573], [2.809, 1.012, 4.219], [3.747, 4.244, 5.624], [3.796, 3.834, 2.85], [0.526, 6.444, 7.058], [3.536, 2.628, 9.53], [7.6, 3.999, 9.366], [4.017, 1.76, 6.845]], "Y": [[8.906, 5.696, 1.136], [1.288, 5.428, 3.797]], "Zr": [[3.731, 7.012, 4.875], [6.759, 1.6, 5.935], [1.759, 10.144, 10.323], [7.803, 6.693, 8.387], [9.341, 1.545, 10.485], [5.968, 9.349, 7.558], [2.03, 8.786, 7.335], [9.32, 9.072, 9.741]]}}, "run_times": ["melt and quench on the learned potential PET-MAD-S 1.6 (with VASP's single points, to correct its pressure), 6 runs (97 to 102 atoms): 4,363 to 7,071 s each on 4 vCPUs (AMD EPYC).", "r²SCAN+rVV10 relaxation in VASP, 6 runs (97 to 102 atoms): 242 to 807 s each on 16 vCPUs (AMD EPYC, Intel Xeon).", "r²SCAN response to a field in VASP, 4 runs (97 to 102 atoms): 809 to 1,840 s each on 16 vCPUs (AMD EPYC, Intel Xeon).", "r²SCAN+rVV10 force constants in VASP, 4 runs (97 to 102 atoms): 469 to 669 s each on 16 vCPUs (AMD EPYC).", "r²SCAN+rVV10 elastic constants in VASP, 6 runs (97 to 102 atoms): 725 to 1,243 s each on 16 vCPUs (AMD EPYC, Intel Xeon).", "HSE06 levels in VASP, 4 runs (97 to 102 atoms): 108 to 189 s each on 16 vCPUs (AMD EPYC, Intel Xeon).", "r²SCAN optical spectrum in VASP, 4 runs (97 to 102 atoms): 362 to 618 s each on 16 vCPUs (AMD EPYC)."]}